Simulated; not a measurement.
{"formula": "RbFeSeS", "space_group": "Immm", "property": "refractive index and optical absorption", "method": {"name": "r²SCAN+rVV10 by independent particles, moved to HSE06's gap, without excitons, local fields, phonons or spin–orbit coupling", "program": "dft", "known_error": "We have no test on magnets, and in our tests on 54 other crystals with direct gaps over 1.2 eV, it missed the refractive index measured below the gap by 3% on average."}, "notes": ["In a magnet one shift for all transitions is crude, and those within an ion's own shell, which colour many such crystals, are missing.", "HSE06 can open a false gap in a magnetic chalcogenide, pnictide or intermetallic compound of V, Cr, Fe, Co or Ni that is really a metal, or make a real gap far too wide: in one of our tests three times the measured one.", "The onsets share the error of HSE06's gap. In our tests on 44 magnetic insulators of 3d metals, HSE06 missed the measured gap, mostly an edge of absorption, by 0.7 eV on average, and was usually too wide.", "Coordinates of k are in the reciprocal axes of the conventional cell.", "The remaining notes are on the crystal's structure and ground state.", "Without a U, the gap in r²SCAN+rVV10 of a compound with moments on an open d shell can be several times too narrow.", "r²SCAN+rVV10 can choose the wrong magnetic order, or give one to a crystal that really has none."], "values": {"refractive_index_at_long_wavelengths": 2.29, "electronic_permittivity": 5.23, "refractive_index_at_589_nm": 2.57, "refractive_index_at_589_nm_by_polarisation": {"along a": 2.78, "along b": 2.46, "along c": 2.46}, "birefringence_at_long_wavelengths": 0.246, "birefringence_at_589_nm": 0.319, "abbe_number": null, "onset_of_direct_absorption_at_1_per_μm_eV": 2.49, "onset_above_band_gap_eV": 0.23, "onset_of_direct_absorption_at_10_per_μm_eV": 2.74, "direct_absorption_at_589_nm_per_μm": 0, "efficiency_of_an_ideal_solar_cell_0.5_μm_thick_by_direct_absorption_percent": 11.1}, "structure": {"cell": {"a": 5.487, "b": 6.958, "c": 11.582}, "sites": [["Rb", "4i", 0, 0, 0.3353], ["Fe", "4e", 0.2436, 0, 0], ["Se", "4j", 0.5, 0, 0.1643], ["S", "4g", 0, 0.2534, 0]], "relaxed_in": "r²SCAN+rVV10", "starting_structure": "a calculated one from the Open Quantum Materials Database"}, "ground_state": {"method": "r²SCAN+rVV10", "program": "dft", "energy_above_hull_meV_per_atom": 20, "magnetic_order": "antiferromagnetic"}, "notes_on_the_results": {"notes": ["Every transition is moved up by 1.07 eV, which makes the least direct gap 2.49 eV, as in HSE06. The band gap in HSE06 is 2.26 eV, and without phonons nothing is absorbed between the two.", "The transition across r²SCAN+rVV10's least direct gap, at a point near k = (0.44, 0, 0), is weak: its Kane energy 2|p|²/m is 0.16 eV, as a mean over polarisations (0.00 along a, 0.49 along b and 0.00 along c). No transition at that point up to 3.0 eV higher has a mean Kane energy of 1 eV.", "Some polarisation reaches 1 per μm at 2.49 eV, and at 2.69 eV all of them do, a spread of 0.20 eV. By axis, it is first reached at 2.69 eV along a, 2.49 eV along b and 2.69 eV along c.", "Up to 9 eV, the mean ε₂, smoothed by 0.1 eV, has peaks of 7.2 at 3.2 eV, 5.7 at 3.8 eV, 4.5 at 4.9 eV and 4.4 at 7.7 eV.", "The mean index rises by 0.4429 from 656 to 486 nm, for an Abbe number of 3.5, which doesn't count, since the crystal absorbs at or near those wavelengths.", "Sunlight (AM1.5G) offers 9.7 mA/cm² above the band gap of 2.26 eV, of which a film 500 nm thick on a mirror, with no reflection at its front, absorbs 6.2 by direct transitions. With only the radiative loss of a perfect absorber with that gap, a film's efficiency would be 11.1%."]}, "run_times": {"this_property": ["HSE06 single point with band energies (8 atoms, 32 k-points, bands at 6 k-points, spin-polarised): 42 s on 16 vCPUs (Intel Xeon).", "r²SCAN+rVV10 single point with independent-particle optics (8 atoms, 192 k-points, 96-point k-mesh for the optics, 97 bands, k·p interpolation between the k-points, spin-polarised): 60 s on 16 vCPUs (Intel Xeon).", "r²SCAN+rVV10 single point with independent-particle optics (8 atoms, 192 k-points, 1 k-point for the optics, 23 empty bands, spin-polarised): 43 s on 16 vCPUs (Intel Xeon).", "Together these used 39 vCPU-minutes."]}}